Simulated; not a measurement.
{"formula": "ZrRuGa", "space_group": "P-62m", "property": "electric field gradients and quadrupole couplings", "method": {"name": "r²SCAN", "program": "dft", "known_error": "In our tests on 74 crystals, 83 quadrupole couplings of various elements lay typically 10% from the measured ones, and within 25% four times in five, though small ones can be far off."}, "notes": ["The gradients are for atoms at rest. Vzz is the tensor's principal value of largest size. A coupling is the size of eQVzz/h, for the isotope's tabulated quadrupole moment Q (Stone, IAEA, INDC(NDS)-0833, 2021). A site's number counts its element's sites in the structure's order."], "caution": "Some of these results are doubtful; see the notes after them.", "values": {"sites": {"Zr": {"Vzz_1e21_V_per_m2": 2.36, "asymmetry": 0.29, "isotope": "91Zr", "quadrupole_coupling_size_MHz": 10.0, "highest_NQR_line_MHz": 2.96}, "Ru1": {"Vzz_1e21_V_per_m2": 14.1, "asymmetry": 0.0, "isotope": "101Ru", "quadrupole_coupling_size_MHz": 156, "highest_NQR_line_MHz": 46.9}, "Ru2": {"Vzz_1e21_V_per_m2": 7.98, "asymmetry": 0.0, "isotope": "101Ru", "quadrupole_coupling_size_MHz": 88.8, "highest_NQR_line_MHz": 26.6}, "Ga": {"Vzz_1e21_V_per_m2": 4.4, "asymmetry": 0.5, "Vzz_axis": "along c", "isotope": "69Ga", "quadrupole_coupling_size_MHz": 18.2, "highest_NQR_line_MHz": 9.46}}}, "structure": {"cell": {"a": 7.281, "c": 3.291}, "sites": [["Zr", "3f", 0.3936, 0, 0], ["Ru", "1a", 0, 0, 0], ["Ru", "2d", "1/3", "2/3", 0.5], ["Ga", "3g", 0.7267, 0, 0.5]], "relaxed_in": "r²SCAN", "starting_structure": "a calculated one from the Open Quantum Materials Database"}, "ground_state": {"method": "r²SCAN", "program": "dft", "energy_above_hull_meV_per_atom": 64, "magnetic_order": "none"}, "notes_on_the_results": {"notes": ["By Löwdin's projections, Ga's p orbital along the axis of Vzz holds 0.73 electrons, and the two across it 0.81 each on average. These counts move charge from anions to cations, so they compare only between sites with like neighbours, and to about 0.03 electron. In our tests an imbalance of under 0.2 electron followed the gradient poorly.", "At Zr, Ru1 and Ru2, a coarser mesh of k-points may change the gradient by up to a quarter, or by 0.04 × 10²¹ V/m² where it is small.", "The remaining notes are on the crystal's structure and ground state.", "The crystal lies 64 meV per atom above another structure of this formula, one built by analogy with a form of HfRuSi, in space group P-62m too but with its atoms arranged differently."]}, "run_times": {"this_property": ["r²SCAN single point with electric field gradients (9 atoms, 3,025 k-points): 15 s on 16 vCPUs (AMD EPYC).", "r²SCAN single point with electric field gradients (9 atoms, 1,539 k-points): 42 s on 4 vCPUs (Intel Xeon).", "r²SCAN single point (9 atoms, 735 k-points): 36 s on 4 vCPUs (Intel Xeon).", "Together these used 9.2 vCPU-minutes."]}}